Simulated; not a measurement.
{"formula": "Li6Ho(BO3)3", "space_group": "P2_1/c", "property": "point defect", "of": {"defect": "F on O's site", "site": ["O", "4e", 0.4104, 0.5525, 0.3238]}, "method": {"name": "r²SCAN supercell at one k-point, searched from several starting structures in PBEsol, corrected for its size, and set against HSE06's band edges", "program": "VASP 6.6.1, with our DFT code for the band edges and the permittivity, and pydefect 0.10.1 for the correction"}, "notes": ["Aligned by the mean electrostatic potential, HSE06's valence-band top lies 0.84 eV below r²SCAN's, and its conduction-band bottom 0.33 eV above r²SCAN's, whose gap is 5.42 eV with the supercell's settings. The 4f electrons of Ho are held in the core, so any band edge, level or trapping that they would bring is left out. Unless it is said below, a deep level stays put while those edges move, so its depth changes by that edge's shift.", "The remaining notes are on the crystal's structure and ground state.", "Ho is calculated as trivalent, with its 4f electrons held in the core, so their moment and levels are left out. Its PAW file is pslibrary's, regenerated with an added f projector that was set by agreement with VASP.", "The gap in r²SCAN is usually too narrow, but the 4f levels that are left out, above all Pr's and Tb's, can really lie inside a wide gap, and make the real one narrower still."], "caution": "Some of these results are doubtful; see the notes after them.", "structure": {"cell": {"a": 7.144, "b": 16.285, "c": 6.611, "beta": 105.28}, "sites": [["Li", "4e", 0.0459, 0.03, 0.1705], ["Li", "4e", 0.0609, 0.7049, 0.0457], ["Li", "4e", 0.1936, 0.5347, 0.0557], ["Li", "4e", 0.2154, 0.2058, 0.8657], ["Li", "4e", 0.3643, 0.0531, 0.9166], ["Li", "4e", 0.4291, 0.0037, 0.3236], ["Ho", "4e", 0.4194, 0.6903, 0.8475], ["B", "4e", 0.0599, 0.6155, 0.6892], ["B", "4e", 0.2147, 0.1213, 0.5001], ["B", "4e", 0.4145, 0.6354, 0.3381], ["O", "4e", 0.0363, 0.0884, 0.4141], ["O", "4e", 0.0782, 0.6987, 0.7292], ["O", "4e", 0.1076, 0.0788, 0.9241], ["O", "4e", 0.2237, 0.5685, 0.7711], ["O", "4e", 0.2409, 0.2032, 0.5581], ["O", "4e", 0.3526, 0.6854, 0.1648], ["O", "4e", 0.3818, 0.0744, 0.5401], ["O", "4e", 0.4104, 0.5525, 0.3238], ["O", "4e", 0.491, 0.674, 0.5289]], "relaxed_in": "r²SCAN", "starting_structure": "a measured one from the Crystallography Open Database"}, "values": {"host_band_gap_eV": 6.59, "stable_charges": [1, -1], "transition_levels": [{"charges": "+1/-1", "above_valence_band_eV": 4.9, "below_conduction_band_eV": 1.69}], "formation_energy_with_fermi_level_at_valence_band_top_eV": {"+1": -2.25, "0": 2.79, "-1": 7.56}, "formation_energy_with_fermi_level_in_mid_gap_eV": 1.05, "growth_for_these_energies": {"favours_the_defect": "most", "chemical_potentials_from_elements_at_0_K_eV": {"F": -5.4, "O": -4.67}, "in_equilibrium_with": ["solid HoBO₃ from the Materials Project", "solid Li₃BO₃ from the Materials Project", "solid HoB₄ from the Materials Project", "solid B₆O from the Materials Project", "solid LiF from the Materials Project"]}, "capture_of_a_carrier": {"charge_before": -1, "captures": "hole", "zero_phonon_line_eV": 4.77, "relaxation_energy_eV": 2.05, "mean_phonon_energy_meV": 86, "huang_rhys_factor": 23.9, "classical_barrier_to_nonradiative_capture_eV": 0.9, "emission_peak_if_radiative_eV": 2.72, "emission_width_at_300_K_eV": 1.02}}, "ground_state": {"method": "r²SCAN", "program": "our DFT code", "energy_above_hull_meV_per_atom": 2, "magnetic_order_without_4f_moments": "none"}, "notes_on_the_results": {"notes": ["Charges from +1 to −1 were calculated, in a supercell of 228 atoms whose images lie 10.9 Å apart. There, at one mean-value k-point, away from Γ, VASP relaxed 13 defect structures with PBEsol, and then, with r²SCAN, the best at each charge that the defect held. A relaxation stops, often at its first step in the second functional, once it is predicted to gain under 4 meV more in the first or 8 meV in the second, and that gain is counted. One that runs out of steps may have up to 50 meV left. The size correction (after Kumagai and Oba) uses a static permittivity of 6.9 to 9.0 by axis. Of three sites it is on the one that is lowest at a charge of +1, by 0.02 and 0.15 eV in PBEsol. Its other charges were started only there, and on another site its levels may differ. Of the nine sites that O has, only three were calculated.", "The level (+1/−1) takes more than one electron at once (negative U), and there the charge 0 lies 0.14 eV higher.", "At a charge of +1, it has 1 B at 1.44 Å and 3 Li at 1.97 to 2.12 Å, where O had 1 B at 1.35 Å and 4 Li at 1.87 to 2.04 Å (of which 1 Li is now 2.51 Å away). At a charge of −1, it has 3 Li at 1.78 to 1.88 Å, where O had 1 B at 1.35 Å and 4 Li at 1.87 to 2.04 Å (of which 2 Li are now 2.83 to 3.12 Å away and 1 B is now 2.34 Å away), and lies 1.4 Å off the site.", "These energies put the crystal 2 meV per atom above its competing phases of other formulas, which is within the functional's error, so it is taken as level with them, which narrows the chemical potentials' range or fixes them.", "At a charge of −1 the defect can capture a hole from the valence-band top, which frees 4.77 eV. The atoms then move, by 3.9 amu^½ Å in mass-weighted distance, and give 2.05 eV to phonons, so the emission peaks at 2.72 eV. Of that relaxation, 0.35 eV is the correction for the cell's size, mostly for the ions' polarisation beyond it. The motion and its forces are only those within the cell. By the forces that set off that motion, the phonons' mean energy is 86 meV, and so the Huang–Rhys factor is 24. That makes the band 0.99 eV wide at half its height in the cold, and 1.02 eV at 300 K. The two states' parabolas cross 0.90 eV up, which is the classical barrier to capture without light. Any error in HSE06's gap passes into these energies. This capture is at the level (0/−1), 4.77 eV above the valence-band top and 1.82 eV below the conduction-band bottom. That isn't among the levels above, since the state at a charge of 0 misses being stable by 0.14 eV where it comes nearest. In that state, with one unpaired electron and 45% of the atoms' spin on one B, it has 1 B at 1.55 Å and 3 Li at 1.96 to 2.13 Å, where O had 1 B at 1.35 Å and 4 Li at 1.87 to 2.04 Å (of which 2 Li are now 2.74 to 2.83 Å away), and lies 1.0 Å off the site. Stiff modes rule the phonons' mean energy, so the Huang–Rhys factor is a lower bound. The hole is taken from its band's edge, though by this method it first traps itself in this crystal, by 0.93 eV, which would lower the zero-phonon line by as much. In our tests in GaN, this method's emission peaks were 0.15 to 0.9 eV too low.", "F₂ and O₂ are taken as no richer than at 1000 K and 1 bar, and all else is at 0 K. With the Fermi level less than 2.25 eV above the valence-band top its energy is below zero, so it would form until it had pushed the Fermi level back.", "Only the nearest neighbours are listed, so longer bonds may be left out. HSE06 often makes so wide a gap too narrow, by a few tenths of an eV or, in the widest, by over 2 eV, so levels may lie further from one edge or both than is given, and one just inside the true gap may be missed. The edges' error also passes into the formation energies of charged states, and of those with a shallow or localised carrier."], "on_the_method": {"known_error": "Twenty donors' levels were 0.15 eV from measured ones on average, but the seven deeper than 0.1 eV were 0.4 off and the worst 1.4; formation energies were 0.5 eV off for Schottky and Frenkel pairs, nearly all in halides, and a like calculation of neutral oxygen vacancies was 0.8 eV off."}}, "run_times": {"this_property": ["Our DFT code, r²SCAN single point (76 atoms, 16 k-points): 13 s on 16 vCPUs (AMD EPYC).", "Our DFT code, HSE06 single point (76 atoms, 10 k-points): 3.0 min on 32 vCPUs (AMD EPYC).", "Our DFT code, r²SCAN single point with band energies (76 atoms, 24 k-points, bands at 4 k-points): 19 s on 16 vCPUs (AMD EPYC).", "Our DFT code, r²SCAN DFPT Γ-point phonons, permittivity and Born charges with their ground state (76 atoms, 16 k-points): 1.8 h on 16 vCPUs (AMD EPYC).", "pydefect, finite-size charge corrections, 13 runs: 3 to 5 s each on 4 vCPUs, summing to 44 s.", "Its runs, timed or not, include those on the perfect crystal, and any on an element, but not those behind its hull of competing phases."]}}